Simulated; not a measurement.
{"formula": "Pr2Ni7", "space_group": "R-3m", "property": "plasma frequency and Fermi velocity", "method": {"name": "r²SCAN", "program": "Our DFT code and BoltzTraP2 26.3.1", "known_error": "In our tests on 28 metals, its plasma frequencies missed the measured ones by 13% in the median and were mostly too high, most of all in the magnets Fe and FeSn, at 1.7 and 2.6 times the measured."}, "notes": ["BoltzTraP2 interpolated the bands from 728 irreducible k-points. The sums over the Fermi surface are at 300 K, without spin–orbit coupling. The plasma frequency is Drude's, unscreened. All electrons are taken to have one mean free path λ, which isn't calculated. Correlations that make electrons heavier are left out.", "These are the figures of the magnetic order that is given, and can change much with that order.", "The remaining notes are on the crystal's structure and ground state.", "Pr is calculated as trivalent, with its 4f electrons held in the core, so their moment and levels are left out. Its PAW file is pslibrary's, regenerated with an added f projector that was set by agreement with VASP.", "r²SCAN can give a metal moments that are too large, or that the real one lacks, and can choose the wrong order."], "caution": "The crystal's structure or ground state is in some doubt; see the notes after the results.", "structure": {"cell": {"a": 4.992, "c": 36.507}, "sites": [["Pr", "6c", 0, 0, 0.3533], ["Pr", "6c", 0, 0, 0.4495], ["Ni", "3a", 0, 0, 0], ["Ni", "6c", 0, 0, 0.1128], ["Ni", "6c", 0, 0, 0.2211], ["Ni", "9d", 0.5, 0, 0.5], ["Ni", "18h", 0.1659, 0.8341, 0.9412]], "relaxed_in": "r²SCAN", "starting_structure": "a calculated one from the Materials Project"}, "values": {"plasma_frequency_eV": 2.38, "rms_fermi_velocity_1e5_m_per_s": 2.05, "resistivity_times_mean_free_path_1e-16_ohm_m2": 19.9, "lowest_plasma_frequency_eV": 1.92, "highest_plasma_frequency_eV": 2.58, "resistivity_times_mean_free_path_along_best_axis_1e-16_ohm_m2": 17.3, "resistivity_times_mean_free_path_along_worst_axis_1e-16_ohm_m2": 28.6, "spin_polarisation_of_current_percent": 3}, "ground_state": {"method": "r²SCAN", "program": "our DFT code", "energy_above_hull_meV_per_atom": 0, "magnetic_order_without_4f_moments": "ferromagnetic", "kind_of_order_is_decided_in_this_method": false}, "notes_on_the_results": {"notes": ["The plasma frequency is 2.58 eV in the ab plane and 1.92 along c, with a root mean square of 2.38.", "The resistivity times λ is 17.3 × 10⁻¹⁶ Ω m² in the ab plane and 28.6 along c, with a harmonic mean of 19.9.", "The mean plasma frequency is 1.71 eV for the majority spin and 1.66 eV for the minority spin, which add in squares. In these sums the two spins have 0.21 and 0.54 states per eV and atom, with root-mean-square velocities of 2.76 and 1.68 × 10⁵ m/s. With one relaxation time, the current's spin polarisation is 3%, in favour of the majority spin.", "The remaining notes are on the crystal's structure and ground state.", "The magnetic order is undecided, since the lowest states are too close to rank with confidence."]}, "run_times": {"this_property": ["Our DFT code, r²SCAN single point with band energies, 12 runs (18 atoms, 400 k-points, spin-polarised): from 34 s (bands at 48 k-points) to 84 s (bands at 256 k-points) on 16 vCPUs (AMD EPYC), summing to 13 min.", "BoltzTraP2, band interpolation and Boltzmann transport, 4 runs (18 atoms): from 6 s (28 bands, 104 irreducible k-points) to 13 s (28 bands, 728 irreducible k-points) on 4 vCPUs (AMD EPYC), summing to 35 s.", "Together these used 3.6 vCPU-hours."]}}